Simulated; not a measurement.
{"formula": "BaIrZnIn2", "space_group": "P4/mmm", "property": "plasma frequency and Fermi velocity", "method": {"name": "r²SCAN", "program": "The DFT code and BoltzTraP2 26.3.1", "known_error": "In our tests on 28 metals, its plasma frequencies missed the measured ones by 13% in the median and were mostly too high, most of all in the magnets Fe and FeSn, at 1.7 and 2.6 times the measured."}, "notes": ["BoltzTraP2 interpolated the bands from 384 irreducible k-points. The sums over the Fermi surface are at 300 K, without spin–orbit coupling. The plasma frequency is Drude's, unscreened. All electrons are taken to have one mean free path λ, which isn't calculated. Correlations that make electrons heavier are left out.", "These are the figures of the magnetic order that is given, and can change much with that order."], "caution": "The crystal's structure or ground state is in some doubt; see the notes after the results.", "values": {"plasma_frequency_eV": 2.96, "rms_fermi_velocity_1e5_m_per_s": 3.83, "resistivity_times_mean_free_path_1e-16_ohm_m2": 23.8, "lowest_plasma_frequency_eV": 2.81, "highest_plasma_frequency_eV": 3.25, "resistivity_times_mean_free_path_along_best_axis_1e-16_ohm_m2": 21.0, "resistivity_times_mean_free_path_along_worst_axis_1e-16_ohm_m2": 25.4, "spin_polarisation_of_current_percent": 10}, "structure": {"cell": {"a": 5.152, "c": 4.98}, "sites": [["Ba", "1a", 0, 0, 0], ["Ir", "1d", 0.5, 0.5, 0.5], ["Zn", "1c", 0.5, 0.5, 0], ["In", "2e", 0, 0.5, 0.5]], "relaxed_in": "r²SCAN", "starting_structure": "a calculated one from the Alexandria database"}, "ground_state": {"method": "r²SCAN", "program": "dft", "energy_above_hull_meV_per_atom": 63, "magnetic_order": "ferromagnetic", "kind_of_order_is_decided_in_this_method": false}, "notes_on_the_results": {"notes": ["The plasma frequency is 2.81 eV in the ab plane and 3.25 along c, with a root mean square of 2.96.", "The resistivity times λ is 25.4 × 10⁻¹⁶ Ω m² in the ab plane and 21.0 along c, with a harmonic mean of 23.8.", "The mean plasma frequency is 2.20 eV for the majority spin and 1.99 eV for the minority spin, which add in squares. In these sums the two spins have 0.27 and 0.33 states per eV and atom, with root-mean-square velocities of 4.24 and 3.47 × 10⁵ m/s. With one relaxation time, the current's spin polarisation is 10%, in favour of the majority spin.", "The remaining notes are on the crystal's structure and ground state.", "The magnetic order is undecided, since the lowest states are too close to rank with confidence. DFT often gives a metal weak moments that the real one lacks, so this one's may not be real."]}, "run_times": {"this_property": ["r²SCAN single point with band energies (5 atoms, 640 k-points, bands at 70 k-points, spin-polarised): 36 s on 4 vCPUs (Intel Xeon).", "r²SCAN single point with band energies, 4 runs (5 atoms, 640 k-points, spin-polarised): from 15 s (bands at 150 k-points) to 19 s (bands at 320 k-points) on 16 vCPUs (AMD EPYC), summing to 65 s.", "BoltzTraP2, band interpolation and Boltzmann transport, 3 runs (5 atoms, 6 bands): from 5 s (70 irreducible k-points) to 7 s (384 irreducible k-points) on 4 vCPUs (AMD EPYC), summing to 18 s.", "Together these used 21 vCPU-minutes."]}}